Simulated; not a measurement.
{"formula": "Ru", "space_group": "R-3m", "property": "Mössbauer parameters", "of": {"nucleus": "99Ru"}, "method": {"name": "r²SCAN", "program": "dft", "known_error": "In our tests its isomer shifts missed 11 measured ones by 0.06 mm/s on average, of a range of 1.9."}, "notes": ["The parameters are for atoms at rest. Velocities are for the γ ray of 89.4 keV. The coupling is eQVzz, for the excited level's tabulated quadrupole moment Q of +231 mb (Stone, IAEA, INDC(NDS)-0833, 2021). A site's number counts its element's sites in the structure's order.", "The isomer shift is against Ru metal, from the density at the nucleus by a straight line that is fitted to the measured shifts of 11 sites. Four of those are complex ions, which we calculated in salts of our own choice. We haven't compared this nucleus's calculated couplings with measured ones."], "caution": "Some of these results are doubtful; see the notes after them.", "values": {"sites": {"Ru1": {"isomer_shift_mm_per_s": 0.02, "quadrupole_coupling_mm_per_s": -0.01}, "Ru2": {"isomer_shift_mm_per_s": 0.05, "quadrupole_coupling_mm_per_s": -0.05, "Vzz_1e21_V_per_m2": -0.66, "asymmetry": 0, "Vzz_axis": "along c"}}, "mean_isomer_shift_mm_per_s": 0.04}, "structure": {"cell": {"a": 2.7, "c": 19.29}, "sites": [["Ru", "3a", 0, 0, 0], ["Ru", "6c", 0, 0, 0.2206]], "relaxed_in": "r²SCAN", "starting_structure": "a calculated one from the Open Quantum Materials Database"}, "ground_state": {"method": "r²SCAN", "program": "dft", "energy_above_hull_meV_per_atom": 42, "magnetic_order": "none"}, "notes_on_the_results": {"notes": ["At Ru1, a coarser mesh of k-points changes the quadrupole coupling by 0.01 mm/s.", "So its gradient, in 10²¹ V/m², isn't given as a value: Vzz = −0.065 along c and η = 0.", "By Löwdin's projections, Ru1's d orbitals hold 7.19 electrons, and dxy + dx²−y² − (dxz + dyz)/2 − dz² is +0.02, with z along the axis of Vzz; Ru2's d orbitals hold 7.17 electrons, and dxy + dx²−y² − (dxz + dyz)/2 − dz² is +0.03, with z along the axis of Vzz. These counts move charge from anions to cations, so they compare only between sites with like neighbours, and to about 0.03 electron. A positive imbalance makes Vzz more positive, but uneven p orbitals, which aren't counted, often outweigh it.", "The remaining notes are on the crystal's structure and ground state.", "Another structure of this formula, a measured one (COD 9017842) in space group P6_3/mmc, lies 41 meV per atom below the crystal."]}, "run_times": {"this_property": ["r²SCAN single point with electric field gradients (3 atoms, 31,104 k-points): 13 s on 16 vCPUs (AMD EPYC).", "r²SCAN single point with electric field gradients (3 atoms, 10,800 k-points): 30 s on 4 vCPUs (AMD EPYC).", "r²SCAN single point (3 atoms, 6,272 k-points): 32 s on 4 vCPUs (AMD EPYC).", "Together these used 7.6 vCPU-minutes."]}}